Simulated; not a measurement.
{"step": "N2O* → NO* + N*", "covered_by": "CH3*, 6 in the cell, or 5.9 a nm²", "face": "Ru(0001)", "about": "Part of a network of reactions for the thermal atomic layer deposition of Ru on itself. The slab was cut from the crystal at rev-vdW-DF2's lattice (a = 2.711, c = 4.276 Å), and is 6.4 Å thick, with its lowest 50% of atoms held. In rev-vdW-DF2's tests of this slab with Cl, CO and an adatom, a finer k-mesh than the energies' moved an energy of adsorption by up to 0.01 eV (0.5%), a wider cell (where the site was the same) by 0.01 eV (0.6%), and more held layers by 0.07 eV (3.3%), where the percentages are of those energies' mean size.", "method": "Plane-wave PAW DFT in our DFT code. rev-vdW-DF2 made the structures and vibrations, from starts that learned potentials proposed, and r²SCAN+rVV10, optB88-vdW and RPBE are single points on those structures. optB88-vdW is close kin to rev-vdW-DF2, so their agreement shows little. RPBE has no dispersion, so it binds large fragments too weakly, to the slab and to each other. A star marks what is adsorbed. Energies are electronic, with no zero-point energy unless they say so. PET-MAD ran with D3 dispersion. The slab is Ru64, with its lowest 32 atoms held, in a cell of 1.02 nm² by 22.5 Å, with a dipole correction. Its k-mesh is 2×2 shifted for structures and 3×3 shifted for energies, which are extrapolated from a Gaussian smearing of 0.2 eV. Each energy had a search for lower electronic states. rev-vdW-DF2's also tested for a magnet, and the other methods have spin only where it found one. In a bond or a structure the slab's atoms are marked (s) and the layer's (l), and z is from the slab's highest atom under the layer alone. Atoms count as bonded within 1.22 times the sum of their covalent radii plus 0.1 Å, and hollows of different stacking aren't told apart. Wavenumbers are with the slab held still, so by the reduced mass the stretch of a bond to one of its atoms is too low, by up to about half where that atom is much the lighter. The layer is held still too, so the stretch of a heavy atom's bond to one of its light atoms can be several times too low. The layer's copies are spectators, and whatever the equation names is added to them. Every structure has that same count, which stay whole on the slab but are arranged anew, and its energy is taken against the layer alone, as its own search arranged it, which needn't be the lowest way. What is added can squeeze the spectators into the rest of a small cell, which can cost more than on a wide face at this coverage. Only a metal atom that is added, bare or in a complex, may bond to spectators, and not if one of its ligands is their like. Any other bond to one counts as another species, and so as another step. Whether such a layer would form, or last at a process's temperature, isn't tested here. Each reactant and product is at its lowest found, in a cell of its own with the whole layer. But N2O* was sought by landing the free molecule, so a lower form may lie behind a barrier. A path may pass through such a form, and the values still count from the given one.", "the_layer_alone_in_rev-vdW-DF2": {"copies_by_their_bonds": {"C to 3 Ru": 4, "C to 2 Ru": 2}}, "search": "The learned potential PET-MAD began 18 scans and 40 guesses with the bonds half made, tried tops in 64 further arrangements of the spectators, and refined the lowest. DFT tried 3 of its lowest paths, and a lower one may exist. Moves between sites, of the spectators too, are taken to be faster than the step.", "known_errors": ["Against 15 barriers of small molecules on Ru, Rh, Ir and NiAl, derived from measurements (three are those of functionals that match molecular beams, one of them RPBE), the mean absolute error was 0.41 eV (46% of the mean size) in rev-vdW-DF2, 0.50 (55%) in r²SCAN+rVV10, 0.35 (39%) in optB88-vdW and 0.16 (18%) in RPBE. On average rev-vdW-DF2 put the 7 from the gas 0.56 eV (77%) too low, the 5 splittings on the surface 0.29 eV (31%) too low and the 3 recombinations 0.28 eV (22%) too high. In rev-vdW-DF2, 29 differences between them of over 0.2 eV (0.87 on average) were 58% off, and 86% had the right sign. So rev-vdW-DF2 missed our pass mark (0.2 eV and 25%, with differences under 50% off and 85% right in sign). RPBE met it. Trends between faces are barely tested. No measured case had a halogen, a precursor or a large ligand, or was on Mo or a silicide.", "That check is of clean faces. Among spectators only two values were checked, water's binding among O on Ru and CO's barrier to burning among O on Rh (with 0.44 of a layer, against the measured 0.5), and the mean absolute error was 0.18 eV (20% of the mean size) in rev-vdW-DF2, 0.33 (37%) in r²SCAN+rVV10, 0.18 (21%) in optB88-vdW and 0.27 (30%) in RPBE. These are too few for a pass.", "A lower arrangement may exist. A fragment that is no step's reactant has seldom had such a start.", "Of 161 random states and tops on covered faces, a search twice as long from another seed found one lower by over 0.1 eV for 29 (18%), by 1.12 eV at most, and only a higher one for 25. It found one for 1 of the 2 that had none.", "In 14 random cases with no spin in the narrower cells, VASP's r²SCAN+rVV10 gave the saddles' heights over their two ends within 0.008 eV of this program's on average (1.0% of their mean size), and 0.04 eV at worst."], "outcome": "The top is a saddle that was converged on DFT's forces, with a negative curvature along its mode. DFT relaxations from its two sides gave the structures before and after it. Those could stop at 0.05 eV/Å, so either may be a shelf and no true minimum.", "top_above_the_reactants_eV": {"covered": {"rev-vdW-DF2": 0.22, "r²SCAN+rVV10": 0.21, "optB88-vdW": 0.25, "RPBE": 0.33, "range": "0.12 eV, 48% of their mean size (0.04 eV without RPBE)"}, "clean": {"rev-vdW-DF2": 0.07, "r²SCAN+rVV10": 0.1, "optB88-vdW": 0.07, "RPBE": 0.05}}, "top_above_the_free_molecule_eV": {"covered": {"rev-vdW-DF2": -0.91, "r²SCAN+rVV10": -0.98, "optB88-vdW": -1.07, "RPBE": 0.12, "range": "1.19 eV, 155% of their mean size (0.16 eV without RPBE)", "signs": "differ, but only by RPBE's"}, "clean": {"rev-vdW-DF2": -1.18, "r²SCAN+rVV10": -1.37, "optB88-vdW": -1.15, "RPBE": -0.15}}, "top_above_the_products_eV": {"covered": {"rev-vdW-DF2": 2.28, "r²SCAN+rVV10": 2.38, "optB88-vdW": 2.28, "RPBE": 2.33, "range": "0.10 eV, 4% of their mean size (0.10 eV without RPBE)"}, "clean": {"rev-vdW-DF2": 2.23, "r²SCAN+rVV10": 2.34, "optB88-vdW": 2.22, "RPBE": 2.25}}, "reaction_energy_eV": {"covered": {"rev-vdW-DF2": -2.06, "r²SCAN+rVV10": -2.17, "optB88-vdW": -2.02, "RPBE": -2.0, "range": "0.17 eV, 8% of their mean size (0.15 eV without RPBE)", "signs": "agree"}, "clean": {"rev-vdW-DF2": -2.16, "r²SCAN+rVV10": -2.24, "optB88-vdW": -2.15, "RPBE": -2.19}}, "rise_of_the_top_from_the_clean_face_eV": {"rev-vdW-DF2": 0.27, "r²SCAN+rVV10": 0.39, "optB88-vdW": 0.08, "RPBE": 0.27, "range": "0.31 eV, 123% of their mean size (0.31 eV without RPBE)", "signs": "agree"}, "entrance": "PET-MAD pressed the molecule through the layer onto the slab and lifted it off in several ways, and DFT relaxed only the highest point of the lowest one or two, with the height of its centre held and springs that keep its bonds from stretching far, which can raise it. A point whose layer then moved by over 0.8 Å is passed over, so the easiest way in may be lower. It lay 4.5 Å from the slab, and at -0.12 eV against the free molecule in rev-vdW-DF2. So no clear barrier over the gas was seen, but the potential may hide one further in.", "rates": {"about": "By transition-state theory, at kT/h over the highest in free energy of the top and the two sides, with no tunnelling, diffusion or count of equivalent paths. Where two fragments meet, a constant is per site, and is to be multiplied by both coverages. The adsorbate's atoms vibrate harmonically on a rigid slab, with imaginary modes and those under 50 cm⁻¹ raised to that, which understates the entropy of what is loosely bound. They leave out the layer's own vibrations and the entropy of its arrangements.", "°C": [200, 300, 400], "forward": {"rev-vdW-DF2_zero_point_change_to_the_top_eV": -0.02, "rev-vdW-DF2_prefactor_over_the_top_at_300_°C_per_s": "1.9e+12", "log10_rate_constant_per_s": {"rev-vdW-DF2": [10.1, 10.5, 10.8], "r²SCAN+rVV10": [10.3, 10.6, 10.9], "optB88-vdW": [9.8, 10.2, 10.5], "RPBE": [9.0, 9.6, 10.0], "range": [1.3, 1.0, 0.9], "range_without_RPBE": [0.5, 0.4, 0.4]}}, "backward": {"rev-vdW-DF2_zero_point_change_to_the_top_eV": -0.03, "rev-vdW-DF2_prefactor_over_the_top_at_300_°C_per_s": "5.9e+12", "log10_rate_constant_per_s": {"rev-vdW-DF2": [-11.1, -6.9, -4.0], "r²SCAN+rVV10": [-12.2, -7.8, -4.7], "optB88-vdW": [-11.2, -7.0, -4.0], "RPBE": [-11.7, -7.4, -4.4], "range": [1.1, 0.9, 0.7], "range_without_RPBE": [1.1, 0.9, 0.7]}}, "from_the_gas": {"about": "Of an ideal gas that is trapped at every collision, and then either leaves or takes this step, on 15 sites a nm². It assumes a free way to where the path begins, which may be a ready hole in the layer, so the real chance may be orders of magnitude lower.", "collisions_per_site_and_s_at_10_Pa": [12000.0, 11000.0, 10000.0], "log10_chance_per_collision_if_the_way_in_is_free": {"rev-vdW-DF2": [0.0, 0.0, 0.0], "r²SCAN+rVV10": [0.0, 0.0, 0.0], "optB88-vdW": [0.0, 0.0, 0.0], "RPBE": [-5.1, -4.9, -4.7], "range": [5.1, 4.9, 4.7], "range_without_RPBE": [0.0, 0.0, 0.0]}}}, "in_rev-vdW-DF2": {"apart": {"N2O*": "N to 1 Ru; O to 1 Ru", "N*": "N to 3 Ru", "NO*": "N to 3 Ru"}, "along_the_path": {"before": {"eV_against_the_top_on_the_structures_mesh": -0.15, "parting_N1–N2_Å": 1.37, "bonded": "N to 3 Ru; N to 1 Ru; O to 1 Ru"}, "top": {"eV_against_the_top_on_the_structures_mesh": 0.0, "parting_N1–N2_Å": 1.71, "bonded": "N to 3 Ru; N to 1 Ru; O to 1 Ru"}, "after": {"eV_against_the_top_on_the_structures_mesh": -1.5, "parting_N1–N2_Å": 2.76, "bonded": "N to 3 Ru (×2)"}}, "at_the_top": {"bonds_to_the_slab_Å": {"N1–Ru(s)": [1.93, 2.02, 2.03], "N2–Ru(s)": [2.09], "O3–Ru(s)": [2.15]}, "own_bonds_Å": {"N1–N2": 1.71, "N2–O3": 1.29}, "bader_charge_e": -1.26, "bader_charges_e": {"N1": -0.71, "N2": 0.02, "O3": -0.57}, "work_function_eV": {"the_layer_alone": 3.84, "with_it": 4.56}, "wavenumbers_cm-1": "283i 192 244 333 420 473 516 628 1063", "to_the_nearest_spectators_Å": ["O3–H(l) 2.49", "N1–H(l) 2.50", "O3–H(l) 2.60"], "structure_Å": "N1 0.00 0.00 1.17; N2 -0.47 1.43 1.98; O3 -1.76 1.48 2.00; Ru(s) -1.24 -0.80 -0.06; Ru(s) 0.13 1.64 -0.01; Ru(s) 1.57 -0.76 0.14; Ru(s) -2.53 1.59 -0.01; H(l) -4.16 1.14 2.51; H(l) -0.24 -2.11 2.49; H(l) -1.61 4.07 2.08"}}, "doubts": ["Some of these results are doubtful; see the notes after them."], "notes_on_the_results": {"doubts": ["In rev-vdW-DF2 2 of 5 starts of N2O* on the clean face didn't stay as they were. The lowest of those became N2* + O*, 2.79 eV below the given state, which may be short-lived."]}, "run_times": ["a search for a fragment's layers with the learned potential PET-MAD (120 atoms): 2,572 s on 16 vCPUs (AMD EPYC).", "anneals by molecular dynamics, and relaxations with a learned potential, and not DFT (88 atoms): 100 s on one shared H100.", "relaxations with a learned potential, and not DFT (88 atoms): 2 s on one shared H100.", "rev-vdW-DF2 relaxation of a slab in our DFT code, 4 runs (88 atoms): 51 to 123 s each on 16 vCPUs (AMD EPYC).", "rev-vdW-DF2 single point on a slab in our DFT code, with a search for lower electronic states, 3 runs (88 to 91 atoms): 33 to 358 s each on 16 vCPUs (AMD EPYC, Intel Xeon).", "a search for a fragment's poses with the learned potential PET-MAD (67 atoms): 562 s on 16 vCPUs (AMD EPYC).", "a search for a step's saddles with the learned potential PET-MAD, 2 runs (67 to 91 atoms): 341 to 710 s each on 16 vCPUs (AMD EPYC).", "a search for a fragment's poses among spectators with the learned potential PET-MAD (91 atoms): 819 s on 16 vCPUs (Intel Xeon).", "rev-vdW-DF2 search for a saddle and its ends in our DFT code, with the learned potential PET-MAD choosing the steps (91 atoms): 978 s on 16 vCPUs (AMD EPYC).", "r²SCAN+rVV10 single point on a slab in our DFT code, with a search for lower electronic states, 2 runs (88 to 91 atoms): 124 to 546 s each on 16 vCPUs (AMD EPYC, Intel Xeon).", "optB88-vdW single point on a slab in our DFT code, with a search for lower electronic states, 2 runs (88 to 91 atoms): 43 to 101 s each on 16 vCPUs (AMD EPYC, Intel Xeon).", "RPBE single point on a slab in our DFT code, with a search for lower electronic states, 2 runs (88 to 91 atoms): 45 to 98 s each on 16 vCPUs (AMD EPYC, Intel Xeon).", "rev-vdW-DF2 force constants of an adsorbate by finite differences in our DFT code (91 atoms): 288 s on 16 vCPUs (AMD EPYC)."]}